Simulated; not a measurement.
{"formula": "Li2BiSbSe4", "space_group": "P2/m", "property": "refractive index and optical absorption", "method": {"name": "r²SCAN by independent particles, moved to HSE06's gap, without excitons, local fields, phonons or spin–orbit coupling", "program": "dft", "known_error": "In our tests on 54 crystals with direct gaps over 1.2 eV, it missed the refractive index measured below the gap by 3% on average, while Abbe numbers were about a quarter too high, and absorption near the edge was often only half the measured."}, "notes": ["If p, d or f levels of Bi and Sb form a band edge, spin–orbit coupling mixes them, which can brighten a weak or forbidden transition, though not one that parity forbids, and can shrink the spread between polarisations.", "The onsets share the error of HSE06's gap. In our tests on 56 compounds of Tl, Pb or Bi, HSE06 without spin–orbit coupling missed the measured gap by 0.5 eV on average, and was usually too wide.", "Coordinates of k are in the reciprocal axes of the conventional cell.", "The remaining notes are on the crystal's structure and ground state.", "The ground state's two gaps alone don't show whether spin–orbit coupling has inverted the bands.", "Without spin–orbit coupling, the gap in r²SCAN of a compound of Pb, Bi or Po can be far wider than the real one, as it is in PbTe and Bi₂Te₃.", "With spin–orbit coupling a gap in r²SCAN is usually too narrow, unless the bands are inverted, so it needn't be nearer the real one than the gap without."], "caution": "Some of these results are doubtful; see the notes after them.", "values": {"refractive_index_at_long_wavelengths": 3.51, "electronic_permittivity": 12.3, "refractive_index_at_589_nm": 4.51, "refractive_index_at_589_nm_by_polarisation": {"perpendicular to the bc plane": 4.01, "along c": 4.73, "along b": 4.76}, "birefringence_at_long_wavelengths": 0.172, "birefringence_at_589_nm": 0.749, "abbe_number": null, "onset_of_direct_absorption_at_1_per_μm_eV": 1.71, "onset_above_band_gap_eV": 0.44, "onset_of_direct_absorption_at_10_per_μm_eV": 2.22, "direct_absorption_at_589_nm_per_μm": 7.7, "efficiency_of_an_ideal_solar_cell_0.5_μm_thick_by_direct_absorption_percent": 23.5}, "structure": {"cell": {"a": 7.001, "b": 4.081, "c": 7.071, "beta": 109.67}, "sites": [["Li", "1a", 0, 0, 0], ["Li", "1f", 0, 0.5, 0.5], ["Bi", "1e", 0.5, 0.5, 0], ["Sb", "1g", 0.5, 0, 0.5], ["Se", "2m", 0.2383, 0, 0.7409], ["Se", "2n", 0.2413, 0.5, 0.2521]], "relaxed_in": "r²SCAN", "starting_structure": "a calculated one from the Alexandria database"}, "ground_state": {"method": "r²SCAN", "program": "dft", "energy_above_hull_meV_per_atom": 11, "magnetic_order": "none"}, "notes_on_the_results": {"notes": ["Every transition is moved up by 0.19 eV, which makes the least direct gap 1.29 eV, as in HSE06. The band gap in HSE06 is 1.27 eV, and without phonons nothing is absorbed between the two.", "The transition across r²SCAN's least direct gap, at the zone-boundary point k = (0.5, 0, 0), is weak: its Kane energy 2|p|²/m is 0.80 eV, as a mean over polarisations. The first transition at that point whose mean Kane energy is 1 eV or more lies 1.11 eV higher.", "Direct absorption that is under 1 per μm, but can still matter in a thick piece, begins at the least direct gap of 1.29 eV.", "Some polarisation reaches 1 per μm at 1.36 eV, and at 1.87 eV all of them do, a spread of 0.51 eV. The first polarisation lies perpendicular to the bc plane and the last along b, 90° apart.", "Up to 8 eV, the mean ε₂, smoothed by 0.1 eV, has peaks of 28 at 3.5 eV and 4.3 at 6.4 eV.", "Light of 589 nm lies above the direct gap, so the index there is the real part of a complex one, which we haven't tested and which can change fast with the wavelength. The mean index rises by 0.6565 from 656 to 486 nm, for an Abbe number of 5.3, which doesn't count, since the crystal absorbs at or near those wavelengths.", "Sunlight (AM1.5G) offers 36.7 mA/cm² above the band gap of 1.27 eV, of which a film 500 nm thick on a mirror, with no reflection at its front, absorbs 26.5. With only the radiative loss of a perfect absorber with that gap, a film's efficiency would be 23.5%.", "Spin–orbit coupling, which is left out, narrows the least direct gap by 0.41 eV, and may move the onsets by as much. The absorption at 589 nm could then be much stronger. A solar cell's efficiency could be far from this one."]}, "run_times": {"this_property": ["HSE06 single point with band energies (8 atoms, 80 k-points, bands at 7 k-points): 46 s on 16 vCPUs (Intel Xeon).", "r²SCAN single point with independent-particle optics (8 atoms, 96 k-points, 24-point k-mesh for the optics, 86 bands, k·p interpolation between the k-points): 55 s on 4 vCPUs (Intel Xeon).", "r²SCAN single point with independent-particle optics (8 atoms, 96 k-points, 1 k-point for the optics, 13 empty bands): 21 s on 4 vCPUs (Intel Xeon).", "Together these used 17 vCPU-minutes."]}}